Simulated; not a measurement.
{"formula": "BaSrYSbO6", "space_group": "F-43m", "property": "effective masses", "method": {"name": "r²SCAN without spin–orbit coupling or phonons, as the bare bands' conductivity masses, averaged over each edge's carriers at 300 K", "program": "The DFT code and BoltzTraP2 26.3.1", "known_error": "In our tests against HSE06 with spin–orbit coupling, r²SCAN's mean masses were 8% off for the electrons of 12 semiconductors and 13% off for the holes of nine, which were mostly too light."}, "notes": ["The distance to the next band is the least at one k-point, among the states within 0.1 eV of the edge.", "The remaining notes are on the crystal's structure and ground state.", "The gap in r²SCAN is typically 20 to 30% too narrow, by our tests."], "structure": {"cell": {"a": 8.373}, "sites": [["Ba", "4a", 0, 0, 0], ["Sr", "4b", 0.5, 0.5, 0.5], ["Y", "4c", 0.25, 0.25, 0.25], ["Sb", "4d", 0.75, 0.75, 0.75], ["O", "24g", 0.5135, 0.25, 0.25]], "relaxed_in": "r²SCAN", "starting_structure": "a calculated one from the Materials Project"}, "values": {"electron_mass_mₑ": 0.41, "electron_density_of_states_mass_mₑ": 0.4, "effective_density_of_conduction_states_at_300_K_per_cm3": 6.3e+18, "conduction_bottom_at": "Γ", "distance_to_the_next_conduction_band_eV": 0.71, "hole_mass_mₑ": 2.1, "hole_density_of_states_mass_mₑ": 6.6, "effective_density_of_valence_states_at_300_K_per_cm3": 4.3e+20, "valence_top_at": "Γ", "distance_to_the_next_valence_band_eV": 0.0}, "ground_state": {"method": "r²SCAN", "program": "dft", "energy_above_hull_meV_per_atom": 27, "magnetic_order": "none"}, "notes_on_the_results": {"notes": ["Three bands meet at the valence top, to within 5 meV.", "The remaining notes are on the crystal's structure and ground state.", "Another structure of this formula, one from the Materials Project in space group P222, lies 12 meV per atom below the crystal."]}, "run_times": {"this_property": ["r²SCAN single point with band energies, 4 runs (10 atoms, 4×4×4 k-mesh): from 9 s (bands at 20 k-points) to 27 s (bands at 130 k-points) on 4 vCPUs (AMD EPYC), summing to 71 s.", "r²SCAN single point with band energies, 2 runs (10 atoms, 4×4×4 k-mesh, bands at 320 k-points): 12 to 13 s each on 16 vCPUs (AMD EPYC).", "BoltzTraP2, band interpolation and Boltzmann transport (10 atoms, 4 bands, 244 irreducible k-points): 10 s on 4 vCPUs (AMD EPYC).", "Together these used 12 vCPU-minutes."]}}